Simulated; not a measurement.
{"formula": "K2Ac2IrO7", "space_group": "R-3c", "property": "relaxed structure and formation energy", "method": {"name": "r²SCAN", "program": "dft", "known_error": "On oxides and halides in our tests, it missed measured formation enthalpies by 0.07 eV per atom and volumes by 1% on average."}, "notes": ["A learned potential took the relaxation's first steps, and DFT finished it. No distortion of lower symmetry was looked for, except any that an order of spins or orbitals brings, so the crystal may be unstable against one.", "The values with spin–orbit coupling rest on a further run, with no atom moved and the spins started along c. All the others leave it out.", "The hull is built from a list of measured and predicted phases of these elements, in the same method. Most of those were relaxed by a learned potential and then loosely by DFT, which in a few left the potential's cell as it was.", "In our tests the cohesive energies of 22 transition metals missed by 0.4 eV per atom on average, and a compound carries its elements' errors in proportion.", "A label such as O1 counts that element's sites, in the structure's order.", "The formation energy is relative to bcc K, fcc Ac, fcc Ir and O₂ molecules.", "Our list of phases has no other structure of this formula, so none was compared.", "Actinium has no stable isotope, so this crystal is radioactive.", "Its gap is called direct or indirect in the zone of the magnetic cell, which is twice as large as the crystal's primitive cell and folds its bands.", "With spin–orbit coupling a gap in r²SCAN is usually too narrow, so it needn't be nearer the real one than the gap without.", "The magnetic orders were compared without spin–orbit coupling, which is strong on Ir, and can change which is lowest.", "r²SCAN can choose the wrong magnetic order, or give one to a crystal that really has none."], "caution": "Some of these results are doubtful; see the notes after them.", "values": {"formation_energy_eV_per_atom": -2.328, "energy_above_hull_meV_per_atom": 0, "cohesive_energy_eV_per_atom": 5.31, "band_gap_eV": 0.88, "gap_is_direct": true, "least_direct_gap_eV": 0.88, "density_g_per_cm3": 7.3, "volume_Å3_per_atom": 15.85, "magnetic_order": "antiferromagnetic", "kind_of_order_is_decided_in_this_method": true, "net_moment_μB_per_formula_unit": 0.0, "formation_energy_with_spin_orbit_eV_per_atom": -2.331, "band_gap_with_spin_orbit_eV": 0.69, "dimensions_of_bonding": 3, "is_polar": false, "nearest_neighbours_Å": {"Ir–O": 1.94, "Ac–O": 2.32, "K–O": 2.73}, "neighbours": {"K": "9 O (3 at 2.73, 3 at 2.85 and 3 at 3.33 Å) and 3 K at 3.34 Å", "Ac": "7 O (1 at 2.32, 3 at 2.64 and 3 at 2.72 Å) [3 more O at 3.12 Å]", "Ir": "6 O at 1.94 Å [IrO₆ octahedron]", "O1": "2 Ac at 2.32 Å (180° apart) and 6 K at 3.33 Å", "O2": "1 Ir at 1.94 Å, 2 Ac at 2.64 and 2.72 Å and 2 K at 2.73 and 2.85 Å"}, "shortest_distances_of_other_pairs_Å": {"K–Ir": 3.44, "Ac–Ir": 3.47, "Ac–Ac": 3.87, "K–Ac": 3.98}, "lowest_mixture_of_other_formulas": [{"formula": "Ac2O3", "space_group": "P-3m1", "share_of_atoms": 0.278, "formation_energy_eV_per_atom": -3.6, "structure_is_from": "the Materials Project"}, {"formula": "Ac2IrO6", "space_group": "P2_1/c", "share_of_atoms": 0.25, "formation_energy_eV_per_atom": -2.481, "structure_is_from": "Alexandria"}, {"formula": "K3IrO5", "space_group": "C2/m", "share_of_atoms": 0.25, "formation_energy_eV_per_atom": -1.322, "structure_is_from": "our own calculations"}, {"formula": "K3IrO4", "space_group": "I4/mmm", "share_of_atoms": 0.222, "formation_energy_eV_per_atom": -1.39, "structure_is_from": "Alexandria"}], "energy_above_that_mixture_meV_per_atom": -69}, "structure": {"cell": {"a": 5.761, "c": 39.7}, "sites": [["K", "12c", 0, 0, 0.0867], ["Ac", "12c", 0, 0, 0.1916], ["Ir", "6b", 0, 0, 0], ["O", "6a", 0, 0, 0.25], ["O", "36f", 0.0159, 0.466, 0.194]], "relaxed_in": "r²SCAN", "before_relaxation": {"source": "a guess, made by putting other elements into another crystal's structure, and relaxing or resizing it with learned potentials", "space_group": "R-3c", "cell": {"a": 5.74, "c": 39.334}, "sites": [["K", "12c", 0, 0, 0.0864], ["Ac", "12c", 0, 0, 0.1913], ["Ir", "6b", 0, 0, 0], ["O", "6a", 0, 0, 0.25], ["O", "36f", 0.0134, 0.4676, 0.1941]]}}, "notes_on_the_results": {"notes": ["Through its 7 O, Ac shares edges with 3 Ac and 3 Ir, and a corner with 1 Ac. Through its 6 O, Ir shares edges with 6 Ac. That count leaves out K.", "The relaxed crystal is itself among the listed phases, one built by analogy with a form of K₂Sm₂IrO₇.", "Its band edges weren't searched for again with spin–orbit coupling, so its gap with that may be too wide.", "Without a U, the gap in r²SCAN of a compound with moments on an open d shell can be several times too narrow."]}, "run_times": {"relaxation_and_ground_state": ["The learned potential PET-MAD, first guess at the structure, which DFT may not use (24 atoms): 20 s on 4 vCPUs (AMD EPYC).", "r²SCAN single point, 3 runs (24 atoms): from 22 s (50 k-points, light settings) to 48 s (32 k-points, spin-polarised) on 4 vCPUs (Intel Xeon), summing to 1.9 min.", "r²SCAN single point, 11 runs (spin-polarised): from 13 s (24 atoms, 64 k-points, light settings) to 4.4 min (48 atoms, 64 k-points, light settings) on 16 vCPUs, summing to 12 min.", "r²SCAN relaxation (24 atoms, 50 k-points, spin-polarised, 6 steps): 93 s on 16 vCPUs (Intel Xeon).", "r²SCAN single point with band energies, 4 runs (48 atoms, spin-polarised): from 90 s (18 k-points, bands at 11 k-points) to 7.2 min (72 k-points, bands at 20 k-points) on 16 vCPUs (Intel Xeon), summing to 16 min.", "r²SCAN+SOC single point with band energies (48 atoms, 18 k-points, bands at 11 k-points): 20 min on 16 vCPUs (Intel Xeon).", "Together these used 13 vCPU-hours."]}}